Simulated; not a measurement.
{"fragment": "BBr2", "formula": "BBr2", "face": "Mo(321)", "about": "Part of a network of reactions for the thermal atomic layer deposition of Mo on itself. The slab was cut from the crystal at rev-vdW-DF2's lattice (a = 3.149 Å), and is 8.2 Å thick, with its lowest 45% of atoms held. It has narrow (110) terraces, between close-packed steps. In rev-vdW-DF2's tests of this slab with Cl, CO and an adatom, a finer k-mesh than the energies' moved an energy of adsorption by up to 0.02 eV (0.9%), a wider cell (where the site was the same) by 0.010 eV (0.5%), and more held layers by 0.007 eV (0.4%), where the percentages are of those energies' mean size.", "method": "Plane-wave PAW DFT. rev-vdW-DF2 made the structures and vibrations, from starts that learned potentials proposed, and r²SCAN+rVV10, optB88-vdW and RPBE are single points on those structures. optB88-vdW is close kin to rev-vdW-DF2, so their agreement shows little, and RPBE has no dispersion, so it binds large fragments too weakly. A star marks what is adsorbed. Each fragment is alone in its cell on a clean face, where a film that grows is crowded and rough. Energies are electronic, with no zero-point energy unless they say so. The slab is Mo66, with its lowest 30 atoms held, in a cell of 1.11 nm² by 25 Å, with a dipole correction. Its k-mesh is 2×2 shifted for structures and 3×3 for energies, which are extrapolated from a Gaussian smearing of 0.2 eV. Each energy had a search for lower electronic states. rev-vdW-DF2's also tested for a magnet, and the other methods have spin only where it found one. Free molecules and solids were relaxed in rev-vdW-DF2 too, in cells and meshes of their own, and each method has one cutoff for them and the slab. Atoms count as bonded within 1.22 times the sum of their covalent radii plus 0.1 Å, and hollows of different stacking aren't told apart. Wavenumbers are with the slab held still, so by the reduced mass the stretch of a bond to one of its atoms is too low, by up to about half where that atom is much the lighter.", "search": "The learned potential PET-MAD relaxed 112 starts, which were made by docking it at random sites. It then tried 64 changes to the lowest. Another learned potential relaxed 144 more starts. DFT relaxed 3 of the proposed structures.", "known_errors": ["Against 9 binding energies of H, O and small molecules on Ru, Rh and Ir, derived from measurements, the mean absolute error was 0.33 eV (29% of the mean size) in rev-vdW-DF2, 0.49 (43%) in r²SCAN+rVV10, 0.33 (29%) in optB88-vdW and 0.29 (25%) in RPBE. In rev-vdW-DF2, all of them were too strong. RPBE's error is mostly that of NH₃ and two alkanes, which it binds too weakly or not at all. In rev-vdW-DF2, 7 differences between them of over 0.2 eV (0.61 on average) were 25% off, and 100% had the right sign. So rev-vdW-DF2 missed our pass mark (0.2 eV and 25%, with differences under 50% off and 85% right in sign). Trends between faces are barely tested. No measured case had a halogen, a precursor or a large ligand, or was on Mo or a compound.", "A random 75 early fragments were searched again, about three times as hard and from another seed. In rev-vdW-DF2 that found a state over 0.1 eV lower (3% of a mean formation energy) in 6 of them, by at most 0.8 eV. The larger ones among them had had about 50 to 65 starts on PET-MAD, where later ones have 112."], "first_starts_that_became_something_else_on_PET-MAD": {"B* + 2 Br*": 61, "BBr* + Br*": 49}, "formation_energy_eV": {"reaction": "2 HBr(g) + BH3(g) → BBr2* + 2.5 H2(g)", "rev-vdW-DF2": -3.53, "r²SCAN+rVV10": -3.75, "optB88-vdW": -3.44, "RPBE": -2.47, "range": "1.28 eV, 39% of their mean size (0.31 eV without RPBE)", "signs": "agree"}, "in_rev-vdW-DF2": {"bonded": "Br to 1 Mo; B to 3 Mo; Br to 2 Mo", "bonds_to_the_slab_Å": {"Br1–Mo(s)": [2.71], "B2–Mo(s)": [2.21, 2.29, 2.49], "Br3–Mo(s)": [2.74, 2.81]}, "own_bonds_Å": {"Br1–B2": 2.08, "B2–Br3": 2.09}, "bader_charge_e": -0.87, "bader_charges_e": {"Br1": -0.46, "B2": 0.05, "Br3": -0.46}, "work_function_eV": {"clean": 4.45, "with_it": 4.46}, "d_band_centre_of_the_bonded_atoms_when_clean_eV": -0.18, "largest_move_of_a_slab_atom_Å": 0.12, "wavenumbers_cm-1": "46 56 62 107 112 156 276 444 520", "structure_Å": "Br1 0.00 0.00 2.71; B2 0.72 -1.39 1.34; Br3 -0.10 -3.29 1.62; Mo(s) 0.39 0.48 0.07; Mo(s) -0.59 -1.93 -0.70; Mo(s) 2.48 -1.47 0.01; Mo(s) 1.41 -3.88 -0.67"}, "doubts": ["Some of these results are doubtful; see the notes after them."], "notes_on_the_results": {"doubts": ["In DFT 2 of its 3 starts didn't stay whole, and the lowest of those became B* + 2 Br*, so this minimum may be a high and short-lived one, whose energy is no guide to how strongly the face binds it."]}, "run_times": ["a search for a fragment's poses with the learned potential PET-MAD (69 atoms): 593 s on 16 vCPUs (Intel Xeon).", "relaxations with a learned potential, and not DFT (69 atoms): 28 s on one shared H100.", "rev-vdW-DF2 relaxation of a slab, 4 runs (66 to 69 atoms): 29 to 697 s each on 16 vCPUs (AMD EPYC, Intel Xeon).", "rev-vdW-DF2 single point on a slab, with a search for lower electronic states, 3 runs (66 to 69 atoms): 16 to 327 s each on 16 vCPUs (AMD EPYC).", "r²SCAN+rVV10 single point on a slab, with a search for lower electronic states, 2 runs (66 to 69 atoms): 117 to 137 s each on 16 vCPUs (AMD EPYC).", "optB88-vdW single point on a slab, with a search for lower electronic states, 2 runs (66 to 69 atoms): 36 to 69 s each on 16 vCPUs (AMD EPYC).", "RPBE single point on a slab, with a search for lower electronic states, 2 runs (66 to 69 atoms): 34 to 44 s each on 16 vCPUs (AMD EPYC).", "rev-vdW-DF2 force constants of an adsorbate by finite differences in the DFT code (69 atoms): 381 s on 16 vCPUs (AMD EPYC)."]}